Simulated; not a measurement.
{"material": "Na in Ru", "family": "solutes and basal stacking faults in ruthenium and titanium", "design": {"metal": "Ru", "solute": "Na"}, "subject": "A solute's effect on the basal stacking fault I₂ of an hcp metal", "method": "The DFT code: r²SCAN with PAW at 420 eV and Gaussian smearing of 0.2 eV, extrapolated to none. Periodic stacks of six basal layers of four atoms, with and without the intrinsic fault I₂, have their atoms relaxed in a fixed cell, on a mesh of 17×17×6 k-points in Ru and 15×15×6 in Ti. A solute's volume comes from the stress in a crystal of 96 atoms, which the learned potential PET-OMat (for Ru) or PET-MAD (for Ti) relaxes first. V, Cr, Mn, Fe and Co are given a starting spin. If that potential finds that a rattle lowers any stack with the solute, all four start from its rattled minima, on a coarser mesh.", "check_against_measurements": {"summary": "No measured slope was found for any hcp metal, so the checks are on others. Five solutes' slopes in Cu and Ag were off by 60% of their size, and the ratio between two pure fcc metals' faults by about 30%. A sixth slope, of Mg in Al (Kritzinger 1967), whose measured change is within its own error, was missed by 36 mJ/m² for each at.%. The one hcp metal with a measured fault, Co, came out with the wrong sign (−75 mJ/m², against 27, Korner 1983), and so isn't offered.", "properties": {"slope of the stacking-fault energy": {"bar": "unchecked", "least_change_taken_as_resolved": "20 mJ/m² per at.%"}}}, "limits": "All is at 0 K. The solute takes the place of a metal atom and lies at random, so it doesn't gather at the fault, and whether it would dissolve or precipitate isn't tested. Each solute has six images of itself two bond lengths away in its layer, with their spins parallel, and the slope is that between 0 and 4.2 at.%. A solute with spin starts from one state in each cell, and no lower one is sought.", "values": [{"property": "volume that one dissolved atom adds", "value": 3.106, "unit": "Å³"}, {"property": "stacking-fault energy of the pure metal", "value": 702.062, "unit": "mJ/m²"}, {"property": "slope of the stacking-fault energy", "value": -52.553, "unit": "mJ/m² per at.%"}], "report": "Ru is hcp here, with a = 2.704 Å, c = 4.262 Å and a bulk modulus of 339 GPa.\nIn the grain, Na (in place of one Ru, 12 neighbours at 2.70–2.75 Å and the next at 3.76) changes the volume by +3.11 Å³, or +23% of one Ru atom's. The learned potential PET-OMat relaxed that cell, and r²SCAN relaxed it further.\nAt 0 K, the intrinsic stacking fault of pure Ru costs 702.1 mJ/m². With Na as a quarter of the first, second or third layer from the fault, it costs 343.5, 470.9 or 634.9. Their mean, 483.1, stands for a random solution of 4.2 at.%, at that solution's own volume, so each at.% changes the fault's energy by -52.55 mJ/m².", "cells": [{"cell": "clean grain", "k_mesh": [5, 5, 5], "energy_eV": -565507.420461315, "stress_GPa": [[-0.1759, 0.0, -0.0], [0.0, -0.1759, -0.0], [-0.0, -0.0, -0.1115]], "total_site_moment_bohr_magnetons": 0.0, "start_made_by": "the ideal lattice", "start_angstrom": {"symbols": ["Ru", "Ru", "Ru", "Ru", "Ru", "Ru", "Ru", "Ru", "Ru", "Ru", "Ru", "Ru", "Ru", "Ru", "Ru", "Ru", "Ru", "Ru", "Ru", "Ru", "Ru", "Ru", "Ru", "Ru", "Ru", "Ru", "Ru", "Ru", "Ru", "Ru", "Ru", "Ru", "Ru", "Ru", "Ru", "Ru", "Ru", "Ru", "Ru", "Ru", "Ru", "Ru", "Ru", "Ru", "Ru", "Ru", "Ru", "Ru", "Ru", "Ru", "Ru", "Ru", "Ru", "Ru", "Ru", "Ru", "Ru", "Ru", "Ru", "Ru", "Ru", "Ru", "Ru", "Ru", "Ru", "Ru", "Ru", "Ru", "Ru", "Ru", "Ru", "Ru", "Ru", "Ru", "Ru", "Ru", "Ru", "Ru", "Ru", "Ru", "Ru", "Ru", "Ru", "Ru", "Ru", "Ru", "Ru", "Ru", "Ru", "Ru", "Ru", "Ru", "Ru", "Ru", "Ru", "Ru"], "cell": [[10.8148, 0.0, 0.0], [-5.4074, 9.365892, 0.0], [0.0, 0.0, 12.7848]], "positions": [[0.0, 0.0, 0.0], [0.0, 1.560982, 2.1308], [0.0, 0.0, 4.2616], [0.0, 1.560982, 6.3924], [0.0, 0.0, 8.5232], [0.0, 1.560982, 10.654], [-1.35185, 2.341473, 0.0], [-1.35185, 3.902455, 2.1308], [-1.35185, 2.341473, 4.2616], [-1.35185, 3.902455, 6.3924], [-1.35185, 2.341473, 8.5232], [-1.35185, 3.902455, 10.654], [-2.7037, 4.682946, 0.0], [-2.7037, 6.243928, 2.1308], [-2.7037, 4.682946, 4.2616], [-2.7037, 6.243928, 6.3924], [-2.7037, 4.682946, 8.5232], [-2.7037, 6.243928, 10.654], [-4.05555, 7.024419, 0.0], [-4.05555, 8.585401, 2.1308], [-4.05555, 7.024419, 4.2616], [-4.05555, 8.585401, 6.3924], [-4.05555, 7.024419, 8.5232], [-4.05555, 8.585401, 10.654], [2.7037, 0.0, 0.0], [2.7037, 1.560982, 2.1308], [2.7037, 0.0, 4.2616], [2.7037, 1.560982, 6.3924], [2.7037, 0.0, 8.5232], [2.7037, 1.560982, 10.654], [1.35185, 2.341473, 0.0], [1.35185, 3.902455, 2.1308], [1.35185, 2.341473, 4.2616], [1.35185, 3.902455, 6.3924], [1.35185, 2.341473, 8.5232], [1.35185, 3.902455, 10.654], [0.0, 4.682946, 0.0], [0.0, 6.243928, 2.1308], [0.0, 4.682946, 4.2616], [0.0, 6.243928, 6.3924], [0.0, 4.682946, 8.5232], [0.0, 6.243928, 10.654], [-1.35185, 7.024419, 0.0], [-1.35185, 8.585401, 2.1308], [-1.35185, 7.024419, 4.2616], [-1.35185, 8.585401, 6.3924], [-1.35185, 7.024419, 8.5232], [-1.35185, 8.585401, 10.654], [5.4074, 0.0, 0.0], [5.4074, 1.560982, 2.1308], [5.4074, 0.0, 4.2616], [5.4074, 1.560982, 6.3924], [5.4074, 0.0, 8.5232], [5.4074, 1.560982, 10.654], [4.05555, 2.341473, 0.0], [4.05555, 3.902455, 2.1308], [4.05555, 2.341473, 4.2616], [4.05555, 3.902455, 6.3924], [4.05555, 2.341473, 8.5232], [4.05555, 3.902455, 10.654], [2.7037, 4.682946, 0.0], [2.7037, 6.243928, 2.1308], [2.7037, 4.682946, 4.2616], [2.7037, 6.243928, 6.3924], [2.7037, 4.682946, 8.5232], [2.7037, 6.243928, 10.654], [1.35185, 7.024419, 0.0], [1.35185, 8.585401, 2.1308], [1.35185, 7.024419, 4.2616], [1.35185, 8.585401, 6.3924], [1.35185, 7.024419, 8.5232], [1.35185, 8.585401, 10.654], [8.1111, 0.0, 0.0], [8.1111, 1.560982, 2.1308], [8.1111, 0.0, 4.2616], [8.1111, 1.560982, 6.3924], [8.1111, 0.0, 8.5232], [8.1111, 1.560982, 10.654], [6.75925, 2.341473, 0.0], [6.75925, 3.902455, 2.1308], [6.75925, 2.341473, 4.2616], [6.75925, 3.902455, 6.3924], [6.75925, 2.341473, 8.5232], [6.75925, 3.902455, 10.654], [5.4074, 4.682946, 0.0], [5.4074, 6.243928, 2.1308], [5.4074, 4.682946, 4.2616], [5.4074, 6.243928, 6.3924], [5.4074, 4.682946, 8.5232], [5.4074, 6.243928, 10.654], [4.05555, 7.024419, 0.0], [4.05555, 8.585401, 2.1308], [4.05555, 7.024419, 4.2616], [4.05555, 8.585401, 6.3924], [4.05555, 7.024419, 8.5232], [4.05555, 8.585401, 10.654]]}, "relaxed_by_dft_angstrom": {"symbols": ["Ru", "Ru", "Ru", "Ru", "Ru", "Ru", "Ru", "Ru", "Ru", "Ru", "Ru", "Ru", "Ru", "Ru", "Ru", "Ru", "Ru", "Ru", "Ru", "Ru", "Ru", "Ru", "Ru", "Ru", "Ru", "Ru", "Ru", "Ru", "Ru", "Ru", "Ru", "Ru", "Ru", "Ru", "Ru", "Ru", "Ru", "Ru", "Ru", "Ru", "Ru", "Ru", "Ru", "Ru", "Ru", "Ru", "Ru", "Ru", "Ru", "Ru", "Ru", "Ru", "Ru", "Ru", "Ru", "Ru", "Ru", "Ru", "Ru", "Ru", "Ru", "Ru", "Ru", "Ru", "Ru", "Ru", "Ru", "Ru", "Ru", "Ru", "Ru", "Ru", "Ru", "Ru", "Ru", "Ru", "Ru", "Ru", "Ru", "Ru", "Ru", "Ru", "Ru", "Ru", "Ru", "Ru", "Ru", "Ru", "Ru", "Ru", "Ru", "Ru", "Ru", "Ru", "Ru", "Ru"], "cell": [[10.8148, 0.0, 0.0], [-5.4074, 9.365892, 0.0], [0.0, 0.0, 12.7848]], "positions": [[-0.0, -0.0, -0.0], [0.0, 1.560982, 2.1308], [-0.0, -0.0, 4.2616], [0.0, 1.560982, 6.3924], [-0.0, -0.0, 8.5232], [0.0, 1.560982, 10.654], [-1.35185, 2.341473, -0.0], [-1.35185, 3.902455, 2.1308], [-1.35185, 2.341473, 4.2616], [-1.35185, 3.902455, 6.3924], [-1.35185, 2.341473, 8.5232], [-1.35185, 3.902455, 10.654], [-2.7037, 4.682946, -0.0], [-2.7037, 6.243928, 2.1308], [-2.7037, 4.682946, 4.2616], [-2.7037, 6.243928, 6.3924], [-2.7037, 4.682946, 8.5232], [-2.7037, 6.243928, 10.654], [-4.05555, 7.024419, -0.0], [-4.05555, 8.585401, 2.1308], [-4.05555, 7.024419, 4.2616], [-4.05555, 8.585401, 6.3924], [-4.05555, 7.024419, 8.5232], [-4.05555, 8.585401, 10.654], [2.7037, -0.0, -0.0], [2.7037, 1.560982, 2.1308], [2.7037, -0.0, 4.2616], [2.7037, 1.560982, 6.3924], [2.7037, -0.0, 8.5232], [2.7037, 1.560982, 10.654], [1.35185, 2.341473, -0.0], [1.35185, 3.902455, 2.1308], [1.35185, 2.341473, 4.2616], [1.35185, 3.902455, 6.3924], [1.35185, 2.341473, 8.5232], [1.35185, 3.902455, 10.654], [-0.0, 4.682946, -0.0], [0.0, 6.243928, 2.1308], [-0.0, 4.682946, 4.2616], [0.0, 6.243928, 6.3924], [-0.0, 4.682946, 8.5232], [0.0, 6.243928, 10.654], [-1.35185, 7.024419, -0.0], [-1.35185, 8.585401, 2.1308], [-1.35185, 7.024419, 4.2616], [-1.35185, 8.585401, 6.3924], [-1.35185, 7.024419, 8.5232], [-1.35185, 8.585401, 10.654], [5.4074, -0.0, -0.0], [5.4074, 1.560982, 2.1308], [5.4074, -0.0, 4.2616], [5.4074, 1.560982, 6.3924], [5.4074, -0.0, 8.5232], [5.4074, 1.560982, 10.654], [4.05555, 2.341473, -0.0], [4.05555, 3.902455, 2.1308], [4.05555, 2.341473, 4.2616], [4.05555, 3.902455, 6.3924], [4.05555, 2.341473, 8.5232], [4.05555, 3.902455, 10.654], [2.7037, 4.682946, -0.0], [2.7037, 6.243928, 2.1308], [2.7037, 4.682946, 4.2616], [2.7037, 6.243928, 6.3924], [2.7037, 4.682946, 8.5232], [2.7037, 6.243928, 10.654], [1.35185, 7.024419, -0.0], [1.35185, 8.585401, 2.1308], [1.35185, 7.024419, 4.2616], [1.35185, 8.585401, 6.3924], [1.35185, 7.024419, 8.5232], [1.35185, 8.585401, 10.654], [8.1111, -0.0, -0.0], [8.1111, 1.560982, 2.1308], [8.1111, -0.0, 4.2616], [8.1111, 1.560982, 6.3924], [8.1111, -0.0, 8.5232], [8.1111, 1.560982, 10.654], [6.75925, 2.341473, -0.0], [6.75925, 3.902455, 2.1308], [6.75925, 2.341473, 4.2616], [6.75925, 3.902455, 6.3924], [6.75925, 2.341473, 8.5232], [6.75925, 3.902455, 10.654], [5.4074, 4.682946, -0.0], [5.4074, 6.243928, 2.1308], [5.4074, 4.682946, 4.2616], [5.4074, 6.243928, 6.3924], [5.4074, 4.682946, 8.5232], [5.4074, 6.243928, 10.654], [4.05555, 7.024419, -0.0], [4.05555, 8.585401, 2.1308], [4.05555, 7.024419, 4.2616], [4.05555, 8.585401, 6.3924], [4.05555, 7.024419, 8.5232], [4.05555, 8.585401, 10.654]]}}, {"cell": "grain with one Na", "site": "in place of one Ru, 12 neighbours at 2.70–2.75 Å and the next at 3.76", "energy_from_the_grain_eV": 0.0, "k_mesh": [5, 5, 5], "energy_eV": -561102.1886291088, "stress_GPa": [[-0.8083, -0.0, -0.0], [-0.0, -0.8083, -0.0], [-0.0, -0.0, -1.2856]], "total_site_moment_bohr_magnetons": 0.0, "start_made_by": "relaxation in the learned potential PET-OMat", "start_angstrom": {"symbols": ["Na", "Ru", "Ru", "Ru", "Ru", "Ru", "Ru", "Ru", "Ru", "Ru", "Ru", "Ru", "Ru", "Ru", "Ru", "Ru", "Ru", "Ru", "Ru", "Ru", "Ru", "Ru", "Ru", "Ru", "Ru", "Ru", "Ru", "Ru", "Ru", "Ru", "Ru", "Ru", "Ru", "Ru", "Ru", "Ru", "Ru", "Ru", "Ru", "Ru", "Ru", "Ru", "Ru", "Ru", "Ru", "Ru", "Ru", "Ru", "Ru", "Ru", "Ru", "Ru", "Ru", "Ru", "Ru", "Ru", "Ru", "Ru", "Ru", "Ru", "Ru", "Ru", "Ru", "Ru", "Ru", "Ru", "Ru", "Ru", "Ru", "Ru", "Ru", "Ru", "Ru", "Ru", "Ru", "Ru", "Ru", "Ru", "Ru", "Ru", "Ru", "Ru", "Ru", "Ru", "Ru", "Ru", "Ru", "Ru", "Ru", "Ru", "Ru", "Ru", "Ru", "Ru", "Ru", "Ru"], "cell": [[10.8148, 0.0, 0.0], [-5.4074, 9.365892, 0.0], [0.0, 0.0, 12.7848]], "positions": [[0.000944, 0.003896, 0.004883], [0.000944, 1.587395, 2.19273], [0.000944, 0.003896, 4.26038], [0.000944, 1.563113, 6.397283], [0.000944, 0.003896, 8.534187], [0.000944, 1.587395, 10.601837], [-1.375554, 2.389638, 0.004883], [-1.351902, 3.910903, 2.145614], [-1.356588, 2.348961, 4.276491], [-1.351133, 3.909229, 6.397283], [-1.356588, 2.348961, 8.518075], [-1.351902, 3.910903, 10.648952], [-2.695059, 4.691286, 0.004883], [-2.699313, 6.244686, 2.145614], [-2.70453, 4.685818, 4.26964], [-2.700377, 6.246189, 6.397283], [-2.70453, 4.685818, 8.524926], [-2.699313, 6.244686, 10.648952], [-4.028592, 6.984835, 0.004883], [-4.035105, 8.578039, 2.19273], [-4.054337, 7.021599, 4.276491], [-4.056134, 8.59018, 6.397283], [-4.054337, 7.021599, 8.518075], [-4.035105, 8.578039, 10.601837], [2.755306, 0.003108, 0.004883], [2.693526, 1.55846, 2.126726], [2.710595, 0.007022, 4.276491], [2.704878, 1.565013, 6.397283], [2.710595, 0.007022, 8.518075], [2.693526, 1.55846, 10.66784], [1.377442, 2.389638, 0.004883], [1.353791, 3.910903, 2.145614], [1.358476, 2.348961, 4.276491], [1.353021, 3.909229, 6.397283], [1.358476, 2.348961, 8.518075], [1.353791, 3.910903, 10.648952], [0.000944, 4.684347, 0.004883], [0.000944, 6.247824, 2.13653], [0.000944, 4.689403, 4.267491], [0.000944, 6.247824, 6.397283], [0.000944, 4.689403, 8.527075], [0.000944, 6.247824, 10.658037], [-1.353067, 7.029563, 0.004883], [-1.346466, 8.587885, 2.145614], [-1.348688, 7.027035, 4.267491], [-1.3483, 8.588055, 6.397283], [-1.348688, 7.027035, 8.527075], [-1.346466, 8.587885, 10.648952], [5.408344, -0.004991, 0.004883], [5.408344, 1.564556, 2.137728], [5.408344, 0.005946, 4.26964], [5.408344, 1.567495, 6.397283], [5.408344, 0.005946, 8.524926], [5.408344, 1.564556, 10.656839], [4.056611, 2.345437, 0.004883], [4.056215, 3.906513, 2.137728], [4.054353, 2.344133, 4.264176], [4.05876, 3.905043, 6.397283], [4.054353, 2.344133, 8.53039], [4.056215, 3.906513, 10.656839], [2.696947, 4.691286, 0.004883], [2.701201, 6.244686, 2.145614], [2.706419, 4.685818, 4.26964], [2.702265, 6.246189, 6.397283], [2.706419, 4.685818, 8.524926], [2.701201, 6.244686, 10.648952], [1.354955, 7.029563, 0.004883], [1.348355, 8.587885, 2.145614], [1.350577, 7.027035, 4.267491], [1.350189, 8.588055, 6.397283], [1.350577, 7.027035, 8.527075], [1.348355, 8.587885, 10.648952], [8.061382, 0.003108, 0.004883], [8.123162, 1.55846, 2.126726], [8.106093, 0.007022, 4.276491], [8.111811, 1.565013, 6.397283], [8.106093, 0.007022, 8.518075], [8.123162, 1.55846, 10.66784], [6.760078, 2.345437, 0.004883], [6.760474, 3.906513, 2.137728], [6.762335, 2.344133, 4.264176], [6.757928, 3.905043, 6.397283], [6.762335, 2.344133, 8.53039], [6.760474, 3.906513, 10.656839], [5.408344, 4.686708, 0.004883], [5.408344, 6.260662, 2.126726], [5.408344, 4.689315, 4.264176], [5.408344, 6.247555, 6.397283], [5.408344, 4.689315, 8.53039], [5.408344, 6.260662, 10.66784], [4.03048, 6.984835, 0.004883], [4.036994, 8.578039, 2.19273], [4.056225, 7.021599, 4.276491], [4.058023, 8.59018, 6.397283], [4.056225, 7.021599, 8.518075], [4.036994, 8.578039, 10.601837]]}, "relaxed_by_dft_angstrom": {"symbols": ["Na", "Ru", "Ru", "Ru", "Ru", "Ru", "Ru", "Ru", "Ru", "Ru", "Ru", "Ru", "Ru", "Ru", "Ru", "Ru", "Ru", "Ru", "Ru", "Ru", "Ru", "Ru", "Ru", "Ru", "Ru", "Ru", "Ru", "Ru", "Ru", "Ru", "Ru", "Ru", "Ru", "Ru", "Ru", "Ru", "Ru", "Ru", "Ru", "Ru", "Ru", "Ru", "Ru", "Ru", "Ru", "Ru", "Ru", "Ru", "Ru", "Ru", "Ru", "Ru", "Ru", "Ru", "Ru", "Ru", "Ru", "Ru", "Ru", "Ru", "Ru", "Ru", "Ru", "Ru", "Ru", "Ru", "Ru", "Ru", "Ru", "Ru", "Ru", "Ru", "Ru", "Ru", "Ru", "Ru", "Ru", "Ru", "Ru", "Ru", "Ru", "Ru", "Ru", "Ru", "Ru", "Ru", "Ru", "Ru", "Ru", "Ru", "Ru", "Ru", "Ru", "Ru", "Ru", "Ru"], "cell": [[10.8148, 0.0, 0.0], [-5.4074, 9.365892, 0.0], [0.0, 0.0, 12.7848]], "positions": [[0.000944, 0.003896, 0.004883], [0.000944, 1.583994, 2.194585], [0.000944, 0.003896, 4.263928], [0.000944, 1.565185, 6.397283], [0.000944, 0.003896, 8.530638], [0.000944, 1.583994, 10.599982], [-1.373889, 2.386343, 0.004883], [-1.352745, 3.908519, 2.143429], [-1.356771, 2.349516, 4.273149], [-1.35171, 3.908955, 6.397283], [-1.356771, 2.349516, 8.521417], [-1.352745, 3.908519, 10.651137], [-2.696816, 4.690272, 0.004883], [-2.701798, 6.245147, 2.143429], [-2.705114, 4.685481, 4.269517], [-2.700903, 6.245826, 6.397283], [-2.705114, 4.685481, 8.525049], [-2.701798, 6.245147, 10.651137], [-4.030614, 6.987924, 0.004883], [-4.038051, 8.57974, 2.194585], [-4.053947, 7.021163, 4.273149], [-4.05434, 8.589144, 6.397283], [-4.053947, 7.021163, 8.521417], [-4.038051, 8.57974, 10.599982], [2.75162, 0.003314, 0.004883], [2.693174, 1.558256, 2.124586], [2.711167, 0.006902, 4.273149], [2.704819, 1.564979, 6.397283], [2.711167, 0.006902, 8.521417], [2.693174, 1.558256, 10.66998], [1.375778, 2.386343, 0.004883], [1.354634, 3.908519, 2.143429], [1.358659, 2.349516, 4.273149], [1.353598, 3.908955, 6.397283], [1.358659, 2.349516, 8.521417], [1.354634, 3.908519, 10.651137], [0.000944, 4.679601, 0.004883], [0.000944, 6.247824, 2.137601], [0.000944, 4.687307, 4.265066], [0.000944, 6.247824, 6.397283], [0.000944, 4.687307, 8.5295], [0.000944, 6.247824, 10.656966], [-1.357177, 7.031936, 0.004883], [-1.348109, 8.589807, 2.143429], [-1.350503, 7.028083, 4.265066], [-1.348249, 8.588692, 6.397283], [-1.350503, 7.028083, 8.5295], [-1.348109, 8.589807, 10.651137], [5.408344, -0.002962, 0.004883], [5.408344, 1.564881, 2.138078], [5.408344, 0.006619, 4.269517], [5.408344, 1.56605, 6.397283], [5.408344, 0.006619, 8.525049], [5.408344, 1.564881, 10.656488], [4.052154, 2.342864, 0.004883], [4.056496, 3.90635, 2.138078], [4.053471, 2.343624, 4.26352], [4.057509, 3.905766, 6.397283], [4.053471, 2.343624, 8.531046], [4.056496, 3.90635, 10.656488], [2.698704, 4.690272, 0.004883], [2.703687, 6.245147, 2.143429], [2.707002, 4.685481, 4.269517], [2.702791, 6.245826, 6.397283], [2.707002, 4.685481, 8.525049], [2.703687, 6.245147, 10.651137], [1.359065, 7.031936, 0.004883], [1.349997, 8.589807, 2.143429], [1.352392, 7.028083, 4.265066], [1.350138, 8.588692, 6.397283], [1.352392, 7.028083, 8.5295], [1.349997, 8.589807, 10.651137], [8.065068, 0.003314, 0.004883], [8.123514, 1.558256, 2.124586], [8.105521, 0.006902, 4.273149], [8.11187, 1.564979, 6.397283], [8.105521, 0.006902, 8.521417], [8.123514, 1.558256, 10.66998], [6.764535, 2.342864, 0.004883], [6.760192, 3.90635, 2.138078], [6.763218, 2.343624, 4.26352], [6.759179, 3.905766, 6.397283], [6.763218, 2.343624, 8.531046], [6.760192, 3.90635, 10.656488], [5.408344, 4.691854, 0.004883], [5.408344, 6.261069, 2.124586], [5.408344, 4.690334, 4.26352], [5.408344, 6.247623, 6.397283], [5.408344, 4.690334, 8.531046], [5.408344, 6.261069, 10.66998], [4.032502, 6.987924, 0.004883], [4.039939, 8.57974, 2.194585], [4.055836, 7.021163, 4.273149], [4.056229, 8.589144, 6.397283], [4.055836, 7.021163, 8.521417], [4.039939, 8.57974, 10.599982]]}}, {"cell": "close-packed stack, pure, with no fault", "k_mesh": [17, 17, 6], "energy_eV": -141376.86864928063, "stress_GPa": [[-0.0061, -0.0, -0.0], [-0.0, -0.0061, 0.0], [-0.0, 0.0, -0.0593]], "total_site_moment_bohr_magnetons": 0.0, "start_made_by": "the ideal lattice", "start_angstrom": {"symbols": ["Ru", "Ru", "Ru", "Ru", "Ru", "Ru", "Ru", "Ru", "Ru", "Ru", "Ru", "Ru", "Ru", "Ru", "Ru", "Ru", "Ru", "Ru", "Ru", "Ru", "Ru", "Ru", "Ru", "Ru"], "cell": [[5.408, 0.0, 0.0], [2.704, 4.683465, 0.0], [0.0, 0.0, 12.786]], "positions": [[0.0, 0.0, 0.0], [6.76, 3.902888, 2.131], [1.352, 2.341733, 0.0], [5.408, 1.561155, 2.131], [2.704, 0.0, 0.0], [4.056, 3.902888, 2.131], [4.056, 2.341733, 0.0], [2.704, 1.561155, 2.131], [0.0, 0.0, 4.262], [6.76, 3.902888, 6.393], [1.352, 2.341733, 4.262], [5.408, 1.561155, 6.393], [2.704, 0.0, 4.262], [4.056, 3.902888, 6.393], [4.056, 2.341733, 4.262], [2.704, 1.561155, 6.393], [0.0, 0.0, 8.524], [6.76, 3.902888, 10.655], [1.352, 2.341733, 8.524], [5.408, 1.561155, 10.655], [2.704, 0.0, 8.524], [4.056, 3.902888, 10.655], [4.056, 2.341733, 8.524], [2.704, 1.561155, 10.655]]}, "relaxed_by_dft_angstrom": {"symbols": ["Ru", "Ru", "Ru", "Ru", "Ru", "Ru", "Ru", "Ru", "Ru", "Ru", "Ru", "Ru", "Ru", "Ru", "Ru", "Ru", "Ru", "Ru", "Ru", "Ru", "Ru", "Ru", "Ru", "Ru"], "cell": [[5.408, 0.0, 0.0], [2.704, 4.683465, 0.0], [0.0, 0.0, 12.786]], "positions": [[-0.0, 0.0, -0.0], [6.76, 3.902888, 2.131], [1.352, 2.341733, -0.0], [5.408, 1.561155, 2.131], [2.704, 0.0, -0.0], [4.056, 3.902888, 2.131], [4.056, 2.341733, -0.0], [2.704, 1.561155, 2.131], [-0.0, 0.0, 4.262], [6.76, 3.902888, 6.393], [1.352, 2.341733, 4.262], [5.408, 1.561155, 6.393], [2.704, 0.0, 4.262], [4.056, 3.902888, 6.393], [4.056, 2.341733, 4.262], [2.704, 1.561155, 6.393], [-0.0, 0.0, 8.524], [6.76, 3.902888, 10.655], [1.352, 2.341733, 8.524], [5.408, 1.561155, 10.655], [2.704, 0.0, 8.524], [4.056, 3.902888, 10.655], [4.056, 2.341733, 8.524], [2.704, 1.561155, 10.655]]}}, {"cell": "close-packed stack, pure, with a fault", "k_mesh": [17, 17, 6], "energy_eV": -141375.7587891387, "stress_GPa": [[0.8181, -0.0008, 0.0001], [-0.0008, 0.8171, -0.0001], [0.0001, -0.0001, -4.6224]], "total_site_moment_bohr_magnetons": 0.0, "start_made_by": "the ideal lattice", "start_angstrom": {"symbols": ["Ru", "Ru", "Ru", "Ru", "Ru", "Ru", "Ru", "Ru", "Ru", "Ru", "Ru", "Ru", "Ru", "Ru", "Ru", "Ru", "Ru", "Ru", "Ru", "Ru", "Ru", "Ru", "Ru", "Ru"], "cell": [[5.408, 0.0, 0.0], [2.704, 4.683465, 0.0], [-1.352, 0.780578, 12.786]], "positions": [[0.0, 0.0, 0.0], [6.76, 3.902888, 2.131], [1.352, 2.341733, 0.0], [5.408, 1.561155, 2.131], [2.704, 0.0, 0.0], [4.056, 3.902888, 2.131], [4.056, 2.341733, 0.0], [2.704, 1.561155, 2.131], [2.704, 4.683465, 4.262], [1.352, 3.902888, 6.393], [1.352, 2.341733, 4.262], [0.0, 1.561155, 6.393], [5.408, 4.683465, 4.262], [4.056, 3.902888, 6.393], [4.056, 2.341733, 4.262], [2.704, 1.561155, 6.393], [2.704, 4.683465, 8.524], [1.352, 3.902888, 10.655], [1.352, 2.341733, 8.524], [0.0, 1.561155, 10.655], [5.408, 4.683465, 8.524], [4.056, 3.902888, 10.655], [4.056, 2.341733, 8.524], [2.704, 1.561155, 10.655]]}, "relaxed_by_dft_angstrom": {"symbols": ["Ru", "Ru", "Ru", "Ru", "Ru", "Ru", "Ru", "Ru", "Ru", "Ru", "Ru", "Ru", "Ru", "Ru", "Ru", "Ru", "Ru", "Ru", "Ru", "Ru", "Ru", "Ru", "Ru", "Ru"], "cell": [[5.408, 0.0, 0.0], [2.704, 4.683465, 0.0], [-1.352, 0.780578, 12.786]], "positions": [[3.4e-05, -2e-05, 0.042559], [6.760016, 3.902878, 2.158645], [1.352034, 2.341713, 0.042559], [5.408016, 1.561146, 2.158645], [2.704034, -2e-05, 0.042559], [4.056016, 3.902878, 2.158645], [4.056034, 2.341713, 0.042559], [2.704016, 1.561146, 2.158645], [2.704011, 4.683459, 4.260442], [1.351989, 3.902894, 6.394558], [1.352011, 2.341726, 4.260442], [-1.1e-05, 1.561162, 6.394558], [5.408011, 4.683459, 4.260442], [4.055989, 3.902894, 6.394558], [4.056011, 2.341726, 4.260442], [2.703989, 1.561162, 6.394558], [2.703984, 4.683475, 8.496355], [1.351966, 3.902908, 10.612441], [1.351984, 2.341742, 8.496355], [-3.4e-05, 1.561175, 10.612441], [5.407984, 4.683475, 8.496355], [4.055966, 3.902908, 10.612441], [4.055984, 2.341742, 8.496355], [2.703966, 1.561175, 10.612441]]}}, {"cell": "close-packed stack, one Na, with no fault", "k_mesh": [17, 17, 6], "energy_eV": -136971.3597065307, "stress_GPa": [[0.2912, -0.0, -0.0], [-0.0, 0.2912, -0.0], [-0.0, -0.0, -0.8805]], "total_site_moment_bohr_magnetons": 0.0, "start_made_by": "the ideal lattice", "start_angstrom": {"symbols": ["Na", "Ru", "Ru", "Ru", "Ru", "Ru", "Ru", "Ru", "Ru", "Ru", "Ru", "Ru", "Ru", "Ru", "Ru", "Ru", "Ru", "Ru", "Ru", "Ru", "Ru", "Ru", "Ru", "Ru"], "cell": [[5.424, 0.0, 0.0], [2.712, 4.697322, 0.0], [0.0, 0.0, 12.825]], "positions": [[0.0, 0.0, 0.0], [6.78, 3.914435, 2.1375], [1.356, 2.348661, 0.0], [5.424, 1.565774, 2.1375], [2.712, 0.0, 0.0], [4.068, 3.914435, 2.1375], [4.068, 2.348661, 0.0], [2.712, 1.565774, 2.1375], [0.0, 0.0, 4.275], [6.78, 3.914435, 6.4125], [1.356, 2.348661, 4.275], [5.424, 1.565774, 6.4125], [2.712, 0.0, 4.275], [4.068, 3.914435, 6.4125], [4.068, 2.348661, 4.275], [2.712, 1.565774, 6.4125], [0.0, 0.0, 8.55], [6.78, 3.914435, 10.6875], [1.356, 2.348661, 8.55], [5.424, 1.565774, 10.6875], [2.712, 0.0, 8.55], [4.068, 3.914435, 10.6875], [4.068, 2.348661, 8.55], [2.712, 1.565774, 10.6875]]}, "relaxed_by_dft_angstrom": {"symbols": ["Na", "Ru", "Ru", "Ru", "Ru", "Ru", "Ru", "Ru", "Ru", "Ru", "Ru", "Ru", "Ru", "Ru", "Ru", "Ru", "Ru", "Ru", "Ru", "Ru", "Ru", "Ru", "Ru", "Ru"], "cell": [[5.424, 0.0, 0.0], [2.712, 4.697322, 0.0], [0.0, 0.0, 12.825]], "positions": [[-0.0, 0.0, 0.0], [6.770276, 3.908821, 2.201603], [1.348593, 2.352937, 0.0], [5.424, 1.577002, 2.201603], [2.712, -0.008553, 0.0], [4.077724, 3.908821, 2.201603], [4.075407, 2.352937, 0.0], [2.712, 1.565774, 2.094893], [-0.0, 0.0, 4.285614], [6.783743, 3.916596, 6.4125], [1.363961, 2.344065, 4.285541], [5.424, 1.561452, 6.4125], [2.712, 0.009192, 4.285541], [4.064257, 3.916596, 6.4125], [4.060039, 2.344065, 4.285541], [2.712, 1.565774, 6.4125], [-0.0, 0.0, 8.539386], [6.770276, 3.908821, 10.623397], [1.363961, 2.344065, 8.539459], [5.424, 1.577002, 10.623397], [2.712, 0.009192, 8.539459], [4.077724, 3.908821, 10.623397], [4.060039, 2.344065, 8.539459], [2.712, 1.565774, 10.730107]]}}, {"cell": "close-packed stack, one Na in layer 1 from a fault", "k_mesh": [17, 17, 6], "energy_eV": -136970.81351486593, "stress_GPa": [[-0.253, -0.1294, 0.1609], [-0.1294, -0.4024, -0.0929], [0.1609, -0.0929, -5.0851]], "total_site_moment_bohr_magnetons": 0.0, "start_made_by": "the ideal lattice", "start_angstrom": {"symbols": ["Na", "Ru", "Ru", "Ru", "Ru", "Ru", "Ru", "Ru", "Ru", "Ru", "Ru", "Ru", "Ru", "Ru", "Ru", "Ru", "Ru", "Ru", "Ru", "Ru", "Ru", "Ru", "Ru", "Ru"], "cell": [[5.424, 0.0, 0.0], [2.712, 4.697322, 0.0], [-1.356, 0.782887, 12.825]], "positions": [[0.0, 0.0, 0.0], [6.78, 3.914435, 2.1375], [1.356, 2.348661, 0.0], [5.424, 1.565774, 2.1375], [2.712, 0.0, 0.0], [4.068, 3.914435, 2.1375], [4.068, 2.348661, 0.0], [2.712, 1.565774, 2.1375], [2.712, 4.697322, 4.275], [1.356, 3.914435, 6.4125], [1.356, 2.348661, 4.275], [0.0, 1.565774, 6.4125], [5.424, 4.697322, 4.275], [4.068, 3.914435, 6.4125], [4.068, 2.348661, 4.275], [2.712, 1.565774, 6.4125], [2.712, 4.697322, 8.55], [1.356, 3.914435, 10.6875], [1.356, 2.348661, 8.55], [-0.0, 1.565774, 10.6875], [5.424, 4.697322, 8.55], [4.068, 3.914435, 10.6875], [4.068, 2.348661, 8.55], [2.712, 1.565774, 10.6875]]}, "relaxed_by_dft_angstrom": {"symbols": ["Na", "Ru", "Ru", "Ru", "Ru", "Ru", "Ru", "Ru", "Ru", "Ru", "Ru", "Ru", "Ru", "Ru", "Ru", "Ru", "Ru", "Ru", "Ru", "Ru", "Ru", "Ru", "Ru", "Ru"], "cell": [[5.424, 0.0, 0.0], [2.712, 4.697322, 0.0], [-1.356, 0.782887, 12.825]], "positions": [[-0.145643, 0.084087, -0.050018], [6.779671, 3.895686, 2.21986], [1.46332, 2.2867, 0.017449], [5.440072, 1.575433, 2.21986], [2.563972, -0.051582, 0.063198], [4.054528, 3.922213, 2.229267], [4.038657, 2.502648, 0.063198], [2.743451, 1.547616, 2.143972], [2.713436, 4.696493, 4.277244], [1.365332, 3.912911, 6.422071], [1.370653, 2.340201, 4.287689], [0.005986, 1.558454, 6.422071], [5.430182, 4.691598, 4.295125], [4.07407, 3.91093, 6.425001], [4.076048, 2.346169, 4.295125], [2.724693, 1.558446, 6.384768], [2.730257, 4.686781, 8.504868], [1.36259, 3.837777, 10.598787], [1.362578, 2.344863, 8.52091], [0.069683, 1.598396, 10.598787], [5.429872, 4.691972, 8.520338], [4.123551, 3.882362, 10.708594], [4.075569, 2.346251, 8.520338], [2.659473, 1.596101, 10.561498]]}}, {"cell": "close-packed stack, one Na in layer 2 from a fault", "k_mesh": [17, 17, 6], "energy_eV": -136970.61086109217, "stress_GPa": [[0.7873, -0.0385, -0.049], [-0.0385, 0.7429, 0.0283], [-0.049, 0.0283, -5.0579]], "total_site_moment_bohr_magnetons": 0.0, "start_made_by": "the ideal lattice", "start_angstrom": {"symbols": ["Ru", "Na", "Ru", "Ru", "Ru", "Ru", "Ru", "Ru", "Ru", "Ru", "Ru", "Ru", "Ru", "Ru", "Ru", "Ru", "Ru", "Ru", "Ru", "Ru", "Ru", "Ru", "Ru", "Ru"], "cell": [[5.424, 0.0, 0.0], [2.712, 4.697322, 0.0], [-1.356, 0.782887, 12.825]], "positions": [[0.0, 0.0, 0.0], [6.78, 3.914435, 2.1375], [1.356, 2.348661, 0.0], [5.424, 1.565774, 2.1375], [2.712, 0.0, 0.0], [4.068, 3.914435, 2.1375], [4.068, 2.348661, 0.0], [2.712, 1.565774, 2.1375], [2.712, 4.697322, 4.275], [1.356, 3.914435, 6.4125], [1.356, 2.348661, 4.275], [0.0, 1.565774, 6.4125], [5.424, 4.697322, 4.275], [4.068, 3.914435, 6.4125], [4.068, 2.348661, 4.275], [2.712, 1.565774, 6.4125], [2.712, 4.697322, 8.55], [1.356, 3.914435, 10.6875], [1.356, 2.348661, 8.55], [-0.0, 1.565774, 10.6875], [5.424, 4.697322, 8.55], [4.068, 3.914435, 10.6875], [4.068, 2.348661, 8.55], [2.712, 1.565774, 10.6875]]}, "relaxed_by_dft_angstrom": {"symbols": ["Ru", "Na", "Ru", "Ru", "Ru", "Ru", "Ru", "Ru", "Ru", "Ru", "Ru", "Ru", "Ru", "Ru", "Ru", "Ru", "Ru", "Ru", "Ru", "Ru", "Ru", "Ru", "Ru", "Ru"], "cell": [[5.424, 0.0, 0.0], [2.712, 4.697322, 0.0], [-1.356, 0.782887, 12.825]], "positions": [[0.062092, 0.041538, -0.044494], [6.779447, 3.914754, 2.103813], [1.351073, 2.274119, -0.044494], [5.431004, 1.56173, 2.183992], [2.643061, 0.039802, -0.042881], [4.067773, 3.921381, 2.182615], [4.071731, 2.346507, 0.118257], [2.705871, 1.562498, 2.182615], [2.718479, 4.698007, 4.329238], [1.357101, 3.913799, 6.400805], [1.358646, 2.342708, 4.329238], [-0.006367, 1.56945, 6.434239], [5.422202, 4.69836, 4.33879], [4.069919, 3.907366, 6.423967], [4.069483, 2.347805, 4.251569], [2.719081, 1.567647, 6.423967], [2.709173, 4.689549, 8.514891], [1.333443, 3.927458, 10.625977], [1.361318, 2.354996, 8.514891], [0.006914, 1.561782, 10.693952], [5.425775, 4.696297, 8.536822], [4.090061, 3.937966, 10.647037], [4.062067, 2.352086, 8.498156], [2.702652, 1.534903, 10.647037]]}}, {"cell": "close-packed stack, one Na in layer 3 from a fault", "k_mesh": [17, 17, 6], "energy_eV": -136970.35007697716, "stress_GPa": [[1.1469, 0.0153, 0.0851], [0.0153, 1.1645, -0.0491], [0.0851, -0.0491, -4.9128]], "total_site_moment_bohr_magnetons": 0.0, "start_made_by": "the ideal lattice", "start_angstrom": {"symbols": ["Ru", "Ru", "Ru", "Ru", "Ru", "Ru", "Ru", "Ru", "Na", "Ru", "Ru", "Ru", "Ru", "Ru", "Ru", "Ru", "Ru", "Ru", "Ru", "Ru", "Ru", "Ru", "Ru", "Ru"], "cell": [[5.424, 0.0, 0.0], [2.712, 4.697322, 0.0], [-1.356, 0.782887, 12.825]], "positions": [[0.0, 0.0, 0.0], [6.78, 3.914435, 2.1375], [1.356, 2.348661, 0.0], [5.424, 1.565774, 2.1375], [2.712, 0.0, 0.0], [4.068, 3.914435, 2.1375], [4.068, 2.348661, 0.0], [2.712, 1.565774, 2.1375], [2.712, 4.697322, 4.275], [1.356, 3.914435, 6.4125], [1.356, 2.348661, 4.275], [0.0, 1.565774, 6.4125], [5.424, 4.697322, 4.275], [4.068, 3.914435, 6.4125], [4.068, 2.348661, 4.275], [2.712, 1.565774, 6.4125], [2.712, 4.697322, 8.55], [1.356, 3.914435, 10.6875], [1.356, 2.348661, 8.55], [-0.0, 1.565774, 10.6875], [5.424, 4.697322, 8.55], [4.068, 3.914435, 10.6875], [4.068, 2.348661, 8.55], [2.712, 1.565774, 10.6875]]}, "relaxed_by_dft_angstrom": {"symbols": ["Ru", "Ru", "Ru", "Ru", "Ru", "Ru", "Ru", "Ru", "Na", "Ru", "Ru", "Ru", "Ru", "Ru", "Ru", "Ru", "Ru", "Ru", "Ru", "Ru", "Ru", "Ru", "Ru", "Ru"], "cell": [[5.424, 0.0, 0.0], [2.712, 4.697322, 0.0], [-1.356, 0.782887, 12.825]], "positions": [[0.014442, -0.008338, 0.0265], [6.785952, 3.92374, 2.11282], [1.332678, 2.362126, 0.027733], [5.418918, 1.555967, 2.11282], [2.700973, -0.030426, 0.030481], [4.061443, 3.91822, 2.111616], [4.088836, 2.373423, 0.030481], [2.71244, 1.56552, 2.202153], [2.713466, 4.696476, 4.307765], [1.343005, 3.910272, 6.474308], [1.345833, 2.354531, 4.258061], [-0.002892, 1.579109, 6.474308], [5.424065, 4.687936, 4.261463], [4.080652, 3.90713, 6.481092], [4.076161, 2.353297, 4.261463], [2.713593, 1.564854, 6.360982], [2.709946, 4.698508, 8.529919], [1.33809, 3.87414, 10.650766], [1.36741, 2.342074, 8.530579], [0.025942, 1.601432, 10.650766], [5.426377, 4.709829, 8.532981], [4.08636, 3.903835, 10.66598], [4.058357, 2.340349, 8.532981], [2.689952, 1.578503, 10.621981]]}}], "run_times": ["r²SCAN lattice constants in the DFT code (2 atoms): 54 s on 16 vCPUs (Intel Xeon).", "r²SCAN equation of state in the DFT code (2 atoms): 19 s on 16 vCPUs (AMD EPYC).", "vibrations with the learned potential PET-OMat (96 atoms): 56 s on 16 vCPUs (AMD EPYC).", "search for sites, and vibrations, with the learned potential PET-OMat (96 atoms): 105 s on 16 vCPUs (AMD EPYC).", "r²SCAN relaxation, 4 runs (24 to 96 atoms): 39 to 420 s each on 16 vCPUs (AMD EPYC, Intel Xeon).", "r²SCAN relaxation, 4 runs (24 atoms): 171 to 704 s each on 60 vCPUs (AMD EPYC).", "search for states of lower symmetry with the learned potential PET-OMat (24 atoms): 18 s on 16 vCPUs (Intel Xeon)."]}